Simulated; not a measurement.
{"formula": "TbVB4", "space_group": "Pbam", "property": "electric field gradients and quadrupole couplings", "method": {"name": "r²SCAN", "program": "our DFT code", "known_error": "In our tests on 74 crystals, 83 quadrupole couplings of various elements lay typically 10% from the measured ones, and within 25% four times in five, though small ones can be far off."}, "notes": ["The gradients are for atoms at rest. Vzz is the tensor's principal value of largest size. A coupling is the size of eQVzz/h, for the isotope's tabulated quadrupole moment Q (Stone, IAEA, INDC(NDS)-0833, 2021). A site's number counts its element's sites in the structure's order.", "In our tests on five metals of lanthanides with 4f in the core, each relaxed in both codes, our DFT code's and VASP's gradients at atoms other than the lanthanide and Pt differed by up to a quarter, and small ones and their asymmetries by more.", "Any hyperfine field from the 4f moments of Tb is left out.", "The remaining notes are on the crystal's structure and ground state.", "Tb is calculated as trivalent, with its 4f electrons held in the core, so their moment and levels are left out. Its PAW file is pslibrary's, regenerated with an added f projector that was set by agreement with VASP."], "caution": "Some of these results are doubtful; see the notes after them.", "values": {"sites": {"Tb": {"Vzz_1e21_V_per_m2": null}, "V": {"Vzz_1e21_V_per_m2": 5.5, "asymmetry": 0.91, "isotope": "51V", "quadrupole_coupling_size_MHz": 6.92, "highest_NQR_line_MHz": 1.35}, "B1": {"Vzz_1e21_V_per_m2": -0.45, "asymmetry": 0.17, "Vzz_axis": "at 35° to its shortest bond (to B)", "isotope": "11B", "quadrupole_coupling_size_MHz": 0.441, "highest_NQR_line_MHz": 0.221}, "B2": {"Vzz_1e21_V_per_m2": -0.37, "asymmetry": 0.15, "Vzz_axis": "at 16° to its shortest bond (to B)", "isotope": "11B", "quadrupole_coupling_size_MHz": 0.361, "highest_NQR_line_MHz": 0.181}, "B3": {"Vzz_1e21_V_per_m2": -0.43, "asymmetry": 0.31, "Vzz_axis": "at 42° to its shortest bond (to B)", "isotope": "11B", "quadrupole_coupling_size_MHz": 0.42, "highest_NQR_line_MHz": 0.213}, "B4": {"Vzz_1e21_V_per_m2": -0.38, "asymmetry": 0.95, "Vzz_axis": "towards a neighbouring B", "isotope": "11B", "quadrupole_coupling_size_MHz": 0.37, "highest_NQR_line_MHz": 0.211}}}, "structure": {"cell": {"a": 6.011, "b": 11.636, "c": 3.45}, "sites": [["Tb", "4g", 0.1238, 0.1515, 0], ["V", "4g", 0.1264, 0.4175, 0], ["B", "4h", 0.0235, 0.6915, 0.5], ["B", "4h", 0.1143, 0.5471, 0.5], ["B", "4h", 0.1368, 0.9674, 0.5], ["B", "4h", 0.2153, 0.8148, 0.5]], "relaxed_in": "r²SCAN", "starting_structure": "a calculated one from the Materials Project"}, "ground_state": {"method": "r²SCAN", "program": "our DFT code", "energy_above_hull_meV_per_atom": 0, "magnetic_order_without_4f_moments": "none"}, "notes_on_the_results": {"notes": ["In 10²¹ V/m², Vzz comes out as −6.38 (asymmetry 0.78) at Tb. That isn't given as a value, since the 4f electrons are frozen as a round shell, which leaves out their own gradient.", "By Löwdin's projections, B1's p orbital along the axis of Vzz holds 0.87 electrons, and the two across it 0.86 each on average; B3's p orbital along the axis of Vzz holds 0.87 electrons, and the two across it 0.86 each on average; B4's p orbital along the axis of Vzz holds 0.86 electrons, and the two across it 0.85 each on average. These counts move charge from anions to cations, so they compare only between sites with like neighbours, and to about 0.03 electron. In our tests an imbalance of under 0.2 electron followed the gradient poorly.", "At V, a coarser mesh of k-points may change the gradient by up to a quarter, or by 0.04 × 10²¹ V/m² where it is small.", "Where the asymmetry is near 1, Vzz's sign and axis say little."]}, "run_times": {"this_property": ["Our DFT code, r²SCAN single point with electric field gradients, 2 runs (24 atoms): 10 s (360 k-points) and 18 s (810 k-points) on 16 vCPUs (AMD EPYC).", "Our DFT code, r²SCAN single point (24 atoms, 360 k-points): 15 s on 16 vCPUs (AMD EPYC).", "Together these used 11 vCPU-minutes."]}}